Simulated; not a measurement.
{"title": "Co-reactant's ligand exchange, on α-cristobalite SiO₂(101) with 4.9 single silanols per nm²: first HfBr₄ binds at O–H and loses Br as HBr; and in this step H₂O replaces the grafted group's Br with OH, releasing HBr, helped by one H₂O from the gas, which passes the proton on", "sort": "co-reactant's ligand exchange", "process": "Steps of this sort occur in a co-reactant's half-cycle of atomic layer deposition. These molecules and this surface are one of many combinations that were calculated for comparison, and need not be a working process.", "equation": "O–HfBr₃* + H₂O + H₂O → O–HfBr₂(OH)* + HBr + H₂O", "notation": "A star marks what is bound to the surface. The atoms before a grafted atom count the surface's hydrogens that its ligands have taken, and it may be bonded to more. Energies from the gas include the helping molecule's own adsorption.", "surface": "α-cristobalite SiO₂(101) with 4.9 single silanols per nm², carrying the product of O–H* + HfBr₄ → O–HfBr₃* + HBr. Its Hf atom is bonded to one O and one OH of the face's own", "molecules": ["HfBr₄, hafnium tetrabromide", "H₂O, water", "HBr, hydrogen bromide"], "series": [{"series": "on α-cristobalite SiO₂(101) with 4.9 single silanols per nm²: first MBr₄ binds at O–H and loses Br as HBr; and in this step H₂O replaces the grafted group's Br with OH, releasing HBr, helped by one H₂O from the gas, which passes the proton on", "what_changes": "the central atom M", "here": "Hf"}, {"series": "on α-cristobalite SiO₂(101) with 4.9 single silanols per nm²: first HfL₄ binds at O–H and loses L as HL; and in this step H₂O replaces the grafted group's L with OH, releasing HL, helped by one H₂O from the gas, which passes the proton on", "what_changes": "the ligand L", "here": "Br"}, {"series": "on α-cristobalite SiO₂(101) with 4.9 single silanols per nm²: first HfBr₄ binds at O–H and loses Br as HBr; and in this step H₂O replaces the grafted group's Br with OH, releasing HBr, with or without a helper, whose own adsorption counts in energies from the gas", "what_changes": "the helping molecule", "here": "one H₂O from the gas, which passes the proton on"}], "method": {"slab": "The slab was cut from the bulk crystal, with two sheets of tetrahedra. Its lowest layers are held at the bulk's places, and their cut bonds are capped with H. Its top was annealed with the learned potential PET-MAD-S 1.6, and r²SCAN+rVV10 then chose among several forms. The cell has r²SCAN+rVV10's own lattice constants. For this record DFT relaxed all but the 40 held atoms of the slab's 115 (HfSi₃₂H₁₅O₆₄Br₃), in a periodic cell of 12.86 by 12.86 Å at 99° (1.63 nm²) that is 25 Å high.", "dft": "Plane-wave PAW DFT in our DFT code, with a cutoff of 540 eV (around which the plane waves fade out), the Γ point alone, Gaussian smearing of 0.01 eV and a dipole correction. Each gas is one molecule in a box, at the same cutoff. Structures were converged on r²SCAN+rVV10's own forces, to 0.03 eV/Å unless a doubt says otherwise, by our optimiser, in which a learned potential only chooses the next point. Each energy is then a single point with a search for lower electronic states, magnetic ones included. The values in HSE06-D3(BJ), rev-vdW-DF2, RPBE and ωB97M-V are such single points on r²SCAN+rVV10's structures, and not those methods' own minima or saddles. RPBE has no dispersion term, so can put a state that dispersion binds, as it does a large adsorbed molecule, far too high.", "search": "Paths were searched with the potential PET-MAD (PET-MAD-S 1.6, learned from r²SCAN without spin), with D3(BJ) added. From 3 choices of reacting atoms it relaxed 224 poses with the bonds half made, tried to climb from 34 of them to saddles, and drove the bonds from 20 other starts, and found 17 paths, repeats included. A second learned potential made 169 further searches for saddles and relaxed 200 poses of the adsorbed gas. The path that is given began as the second potential's proposal. 4 of the lowest paths were then tried in DFT. The record gives one that runs downhill from the gas if there is one, and otherwise the lowest, preferring those without side reactions. Each saddle has a negative curvature in DFT, and was followed down on both sides. A lower path, or another reaction altogether, may exist. Any barrier between the gas and the path's start wasn't searched for in DFT.", "zero_point_terms": "They are harmonic, from the vibrations of 13 atoms at and around the reacting bonds, with all the others held. Each is for r²SCAN+rVV10's own states, and needn't suit a method whose value is between others.", "warnings": "The optimiser's points go through the program's interface for dynamics, which can warn of a trajectory's energy whenever the search jumps to an unrelated structure. A real change of electronic state at a given structure shows against its single point, and is then listed as a doubt."}, "known_errors": ["This sort of step missed our check against measurements. Against 4 measured apparent activation energies, of silanes with silica's OH and of water with Al–CH₃, with zero-point terms added, r²SCAN+rVV10 was off by 0.27 eV on average (31% of their mean size), and too low in 2. On the same structures the error was 0.26 eV (30%) in HSE06-D3(BJ), 0.28 eV (33%) in rev-vdW-DF2, 0.48 eV (56%) in RPBE. Of 5 differences over 0.3 eV between those cases, r²SCAN+rVV10 had the right sign in 3, and was off by 0.45 eV (55%) on average. One reference was measured in supercritical CO₂, and one is our slope through two measured rates. No barrier of a metal precursor, or on a nitride, was checked. As a rough test of energies, one molecule's ligand exchanges in r²SCAN+rVV10 released this share of a whole cycle's measured heat, which includes the film's condensation: 72% for Al₂O₃.", "In 97 random steps of this kind, searched with one potential, a second search with twice the tries found a path more than 0.1 eV lower, or one with no barrier, in 16, where barriers averaged 0.9 eV. Three slower ones hadn't ended, and neither search can find a mechanism that wasn't among its routes.", "On our structures, mostly of non-metals, VASP's single points repeated 133 of r²SCAN+rVV10's barriers to 0.008 eV on average (1% of their mean size), and 159 reaction energies to 0.012 eV (1%). A finer k-mesh moved such values by under 0.01 eV on average (under 1%), and by 0.17 eV at most.", "Energies are electronic ones, extrapolated to no smearing, with no zero-point, thermal or entropy terms and no spin–orbit coupling. They hold for this slab and coverage, and the slab's size wasn't varied for this case."], "reacting_bonds": {"site_and_mechanism": "at the grafted Hf, with H₂O passing the proton on", "bonds_to_form": ["H117–O119", "H120–Br114", "Hf112–O116"], "bonds_to_break": ["O119–H120", "O116–H117"], "bonds_free_to_break_or_stay": ["Hf112–Br114"]}, "outcome": "One saddle was found on the path. After that the atoms had to be dragged into the product's bonding, and fell out of it when they were let go, so the path's end is no minimum. The path's end lies 0.15 eV above the saddle, so the whole step needs more than its barrier. The path's largest rise is from the adsorbed complex to the products apart.", "values": [{"quantity": "barrier, for a part of the step", "definition": "The energy of the saddle less that of the adsorbed complex. The path itself starts 0.36 eV above the latter, and no barrier between those two was calculated.", "eV": {"r²SCAN+rVV10": 1.23, "HSE06-D3(BJ)": 1.25, "rev-vdW-DF2": 1.13, "RPBE": 0.94, "ωB97M-V": 1.37}, "agreement": "The slab's 4 methods with dispersion span 0.24 eV, or 20% of r²SCAN+rVV10's value.", "zero_point_term_to_add_eV": {"r²SCAN+rVV10": -0.12}}, {"quantity": "saddle's energy from the gas, for a part of the step", "definition": "The energy of the saddle less that of the reactants apart. It's negative where the saddle lies below the gas's level.", "eV": {"r²SCAN+rVV10": -0.66, "HSE06-D3(BJ)": -0.5, "rev-vdW-DF2": -0.55, "RPBE": 0.14, "ωB97M-V": -0.42}, "agreement": "The slab's 4 methods with dispersion agree on the sign, and span 0.24 eV, or 36% of r²SCAN+rVV10's value. RPBE, without dispersion, has the opposite sign to r²SCAN+rVV10.", "zero_point_term_to_add_eV": {"r²SCAN+rVV10": 0.12}}, {"quantity": "largest rise", "definition": "Each method's own largest rise from one state to a later one, between the reactants and the products, among the states that it calculated. In r²SCAN+rVV10 it's from the adsorbed complex to the products apart.", "eV": {"r²SCAN+rVV10": 2.1, "HSE06-D3(BJ)": 2.07, "rev-vdW-DF2": 1.86, "RPBE": 0.97, "ωB97M-V": 2.01}, "agreement": "The slab's 4 methods with dispersion span 0.24 eV, or 11% of r²SCAN+rVV10's value.", "zero_point_term_to_add_eV": {"r²SCAN+rVV10": -0.31}}, {"quantity": "adsorption energy", "definition": "The energy of the adsorbed complex less that of the reactants apart. It's negative where the gas binds, before it reacts. Only places near the reacting sites were searched.", "eV": {"r²SCAN+rVV10": -1.89, "HSE06-D3(BJ)": -1.75, "rev-vdW-DF2": -1.68, "RPBE": -0.8, "ωB97M-V": -1.79}, "agreement": "The slab's 4 methods with dispersion agree on the sign, and span 0.21 eV, or 11% of r²SCAN+rVV10's value. RPBE, without dispersion, has the same sign as r²SCAN+rVV10.", "zero_point_term_to_add_eV": {"r²SCAN+rVV10": 0.24}}, {"quantity": "reaction energy", "definition": "The energy of the products apart less that of the reactants apart. It's negative where the step releases energy. The surface after was relaxed from this path's end, and may not be in its lowest form.", "eV": {"r²SCAN+rVV10": 0.21, "HSE06-D3(BJ)": 0.32, "rev-vdW-DF2": 0.18, "RPBE": 0.17, "ωB97M-V": 0.22}, "agreement": "The slab's 4 methods with dispersion agree on the sign, and span 0.14 eV, or 67% of r²SCAN+rVV10's value. RPBE, without dispersion, has the same sign as r²SCAN+rVV10.", "zero_point_term_to_add_eV": {"r²SCAN+rVV10": -0.07}}], "notes": ["Where two minima follow each other on the path, the saddle between them wasn't located. They can differ in conformation or in bonding.", "A separate search over sites and conformers found no product of this equation alone that lies more than 0.05 eV below this path's.", "No rate is given, since the barrier or the vibrations that were calculated don't support one."], "states": {"about": "All of these are r²SCAN+rVV10's, unless a key names another method. An atom's number is its place in the cell, and a bonded neighbour is any atom within about 1.3 times the sum of the covalent radii, which at a saddle can be a mere contact. Energies count from the surface before the step, with any arriving gas far away. An imaginary wavenumber is from DFT's curvature along a direction that the optimiser's model gave, so its size is a lower limit. Stiff vibrations are the harmonic ones above 1300 cm⁻¹, of the atoms around the reacting bonds alone. A slab's gap and edges are those of the whole thin slab at its k-points, surface states and underside included, so they aren't the material's own. Where a molecule has no bound empty level, its LUMO is a state of its box. The dipole is the whole cell's, and is positive where its positive end is on top.", "in_order": [{"state": "the surface before the step", "is": "a minimum", "lengths_Å": {"Hf112–Br114": 2.51}, "stiff_vibrations_per_cm": [3548], "bonded_neighbours_Å": {"Hf112": "O98 1.92, O105 2.35, Br113 2.48, Br114 2.51, Br115 2.54", "Br114": "Hf112 2.51"}, "bader_charges_e": {"Hf112": 2.44, "Br114": -0.6}, "gap_eV": {"r²SCAN+rVV10": 4.51, "HSE06-D3(BJ)": 5.34}, "band_edges_from_the_vacuum_eV": {"r²SCAN+rVV10": {"highest_filled": -7.58, "lowest_empty": -3.07}, "HSE06-D3(BJ)": {"highest_filled": -8.09, "lowest_empty": -2.74}}, "dipole_e_Å": -0.45}, {"state": "the first arriving gas", "is": "a molecule of H₂O", "lengths_Å": {"O116–H117": 0.96}, "stiff_vibrations_per_cm": [1642, 3811, 3913], "bonded_neighbours_Å": {"O116": "H117 0.96, H118 0.96", "H117": "O116 0.96"}, "bader_charges_e": {"O116": -1.13, "H117": 0.57}, "homo_lumo_gap_eV": {"r²SCAN+rVV10": 7.22, "HSE06-D3(BJ)": 7.97}}, {"state": "the second arriving gas", "is": "a molecule of H₂O", "lengths_Å": {"O119–H120": 0.96}, "stiff_vibrations_per_cm": [1642, 3811, 3913], "bonded_neighbours_Å": {"O119": "H120 0.96, H121 0.96", "H120": "O119 0.96"}, "bader_charges_e": {"O119": -1.13, "H120": 0.57}, "homo_lumo_gap_eV": {"r²SCAN+rVV10": 7.22, "HSE06-D3(BJ)": 7.97}}, {"state": "the adsorbed complex", "is": "a minimum off the path, the lowest that was found with the gas whole, which may lie at another site", "energy_eV": -1.89, "lengths_Å": {"H117–O119": 1.88, "O119–H120": 0.98, "O116–H117": 0.98, "O116–Hf112": 2.28, "O119–H102": 1.64}, "stiff_vibrations_per_cm": [1634, 1679, 2992, 3387, 3509, 3737, 3762], "bonded_neighbours_Å": {"H102": "O105 1.00", "Hf112": "O98 1.94, O116 2.28, O105 2.35, Br113 2.49, Br114 2.59, Br115 2.63", "O116": "H118 0.97, H117 0.98, Hf112 2.28", "H117": "O116 0.98", "O119": "H121 0.97, H120 0.98", "H120": "O119 0.98"}, "bader_charges_e": {"H102": 0.66, "Hf112": 2.52, "O116": -1.24, "H117": 0.65, "O119": -1.24, "H120": 0.65, "sum over the atoms from the gas": 0.06}, "gap_eV": {"r²SCAN+rVV10": 4.32, "HSE06-D3(BJ)": 5.17}, "dipole_e_Å": -0.21}, {"state": "the path's start", "is": "a minimum", "energy_eV": -1.53, "lengths_Å": {"H117–O119": 1.61, "H120–Br114": 2.88, "Hf112–O116": 2.25, "O119–H120": 0.97, "O116–H117": 1.01, "Hf112–Br114": 2.61}}, {"state": "the saddle", "is": "a saddle", "energy_eV": -0.66, "lengths_Å": {"H117–O119": 1.08, "H120–Br114": 1.91, "Hf112–O116": 2.03, "O119–H120": 1.07, "O116–H117": 1.37, "Hf112–Br114": 4.11}, "angles_deg": {"H120–O119–H117": 97, "O116–H117–O119": 170, "O119–H120–Br114": 163, "Hf112–Br114–H120": 70, "H117–O116–Hf112": 122, "Br114–Hf112–O116": 58}, "imaginary_wavenumber_per_cm": 28, "stiff_vibrations_per_cm": [1380, 1601, 1688, 1756, 2328, 3270, 3697, 3823], "bonded_neighbours_Å": {"Hf112": "O98 1.93, O116 2.03, O105 2.27, Br115 2.50, Br113 2.52", "Br114": "none", "O116": "H118 0.96, Hf112 2.03", "H117": "O119 1.08", "O119": "H121 0.97, H120 1.07, H117 1.08", "H120": "O119 1.07"}, "bader_charges_e": {"Hf112": 2.56, "Br114": -0.69, "O116": -1.26, "H117": 0.66, "O119": -1.18, "H120": 0.58}, "gap_eV": {"r²SCAN+rVV10": 3.55, "HSE06-D3(BJ)": 4.39}, "dipole_e_Å": 0.11}, {"state": "intermediate 1", "is": "a minimum", "energy_eV": -0.77, "lengths_Å": {"H117–O119": 1.05, "H120–Br114": 1.87, "Hf112–O116": 2.0, "O119–H120": 1.09, "O116–H117": 1.46, "Hf112–Br114": 5.25}}, {"state": "the path's end", "is": "no minimum, but the point to which the atoms were dragged", "energy_eV": -0.51, "lengths_Å": {"H117–O119": 0.98, "H120–Br114": 1.62, "Hf112–O116": 1.9, "O119–H120": 1.32, "O116–H117": 3.31, "Hf112–Br114": 4.88}}, {"state": "the surface after the step", "is": "a minimum", "lengths_Å": {"Hf112–O116": 1.98}, "stiff_vibrations_per_cm": [3534, 3840], "bonded_neighbours_Å": {"Hf112": "O98 1.92, O116 1.98, O105 2.31, Br113 2.49, Br115 2.56", "O116": "H118 0.96, Hf112 1.98"}, "bader_charges_e": {"Hf112": 2.55, "O116": -1.25}, "gap_eV": {"r²SCAN+rVV10": 4.88, "HSE06-D3(BJ)": 5.75}, "band_edges_from_the_vacuum_eV": {"r²SCAN+rVV10": {"highest_filled": -7.47, "lowest_empty": -2.59}, "HSE06-D3(BJ)": {"highest_filled": -7.99, "lowest_empty": -2.25}}, "dipole_e_Å": -0.26}, {"state": "the first leaving gas", "is": "a molecule of HBr", "lengths_Å": {"H120–Br114": 1.42}, "stiff_vibrations_per_cm": [2636], "bonded_neighbours_Å": {"Br114": "H120 1.42", "H120": "Br114 1.42"}, "bader_charges_e": {"Br114": -0.13, "H120": 0.13}, "homo_lumo_gap_eV": {"r²SCAN+rVV10": 6.8, "HSE06-D3(BJ)": 7.32}}, {"state": "the second leaving gas", "is": "a molecule of H₂O", "lengths_Å": {"H117–O119": 0.96}, "stiff_vibrations_per_cm": [1642, 3810, 3913], "bonded_neighbours_Å": {"H117": "O119 0.96", "O119": "H121 0.96, H117 0.96"}, "bader_charges_e": {"H117": 0.57, "O119": -1.13}, "homo_lumo_gap_eV": {"r²SCAN+rVV10": 7.22, "HSE06-D3(BJ)": 7.97}}]}, "structures": {"about": "Positions in Å of the reacting groups and the atoms that hold them, with the vacuum along +z. The slab is periodic in its plane, so two bonded atoms may be printed a cell apart. The minima and saddles are r²SCAN+rVV10's.", "the path's start": "O98 1.66 11.28 13.83; O105 4.67 11.28 14.07; Hf112 2.78 11.42 15.40; Br113 0.95 11.82 17.10; Br114 2.76 8.83 15.76; Br115 3.63 13.87 15.54; O116 4.35 11.19 17.00; H117 4.03 10.69 17.81; H118 4.74 12.02 17.28; O119 3.23 9.93 18.98; H120 3.11 9.05 18.61; H121 2.36 10.35 18.88", "the saddle": "O98 1.75 11.12 13.89; O105 4.70 11.27 14.01; Hf112 2.92 11.40 15.41; Br113 1.23 11.10 17.24; Br114 2.59 7.31 15.56; Br115 3.56 13.80 15.77; O116 4.25 10.27 16.44; H117 3.85 9.40 17.42; H118 5.16 10.12 16.18; O119 3.41 8.64 18.06; H120 3.08 8.00 17.28; H121 2.61 9.05 18.41", "the surface after the step": "O98 1.59 11.22 13.82; O105 4.70 11.32 14.08; Hf112 2.76 11.28 15.34; Br113 1.12 11.03 17.20; Br115 3.56 13.63 15.93; O116 3.58 9.50 15.64; H118 3.27 8.96 16.38"}, "run_times": ["search for the lowest product with the learned potential PET-MAD and D3(BJ), 2 runs (117 to 121 atoms): 218 to 379 s each on 16 vCPUs (Intel Xeon).", "first guesses at the step's saddles with the learned potential PET-MAD and D3(BJ), 2 runs (117 to 121 atoms): 228 to 274 s each on 16 vCPUs (AMD EPYC, Intel Xeon).", "relaxations with a learned potential, and not DFT, 3 runs (115 to 121 atoms): 41 to 66 s each on one shared H100.", "checks of the proposed structures with the learned potential PET-MAD and D3(BJ), 3 runs (117 to 121 atoms): 22 to 240 s each on 8 vCPUs (AMD EPYC, Intel Xeon).", "r²SCAN+rVV10 relaxation in our DFT code, with the learned potential PET-MAD choosing the steps, 15 runs (112 to 121 atoms): 25 to 146 s each on 16 vCPUs (AMD EPYC, Intel Xeon).", "r²SCAN+rVV10 single point in our DFT code, with a search for lower electronic states, 19 runs (112 to 121 atoms): 40 to 258 s each on 16 vCPUs (AMD EPYC, Intel Xeon).", "r²SCAN+rVV10 relaxation of a molecule in our DFT code, with the learned potential PET-MAD choosing the steps, 4 runs (2 to 5 atoms): 12 to 29 s each on 8 vCPUs (AMD EPYC, AMD EPYC 9755).", "r²SCAN+rVV10 single point of a molecule in our DFT code, with a search for lower electronic states, 4 runs (2 to 5 atoms): 15 to 39 s each on 8 vCPUs (AMD EPYC, Intel Xeon).", "search for the step's paths with the learned potential PET-MAD and D3(BJ) (121 atoms): 5,907 s on 16 vCPUs (AMD EPYC).", "searches for saddles and their ends with a learned potential, and not DFT, 3 runs (121 atoms): 19 to 156 s each on one shared H100.", "turning groups about their bonds, with no energies: 2 s on 4 vCPUs (Intel Xeon).", "r²SCAN+rVV10 search for saddles and their ends in our DFT code, with the learned potential PET-MAD choosing the steps (121 atoms): 8,189 s on 16 vCPUs (Intel Xeon).", "rev-vdW-DF2 single point of a molecule in our DFT code, with a search for lower electronic states, 3 runs (2 to 3 atoms): 11 to 17 s each on 8 vCPUs (AMD EPYC, Intel Xeon).", "RPBE single point of a molecule in our DFT code, with a search for lower electronic states, 3 runs (2 to 3 atoms): 6 to 9 s each on 8 vCPUs (AMD EPYC, Intel Xeon).", "HSE06-D3(BJ) single point of a molecule in our DFT code, with a search for lower electronic states, 3 runs (2 to 3 atoms): 12 to 17 s each on 8 vCPUs (AMD EPYC, Intel Xeon).", "ωB97M-V single point of a molecule in our DFT code, with a search for lower electronic states, 3 runs (2 to 3 atoms): 34 to 55 s each on 8 vCPUs (AMD EPYC, Intel Xeon).", "rev-vdW-DF2 single point in our DFT code, with a search for lower electronic states (115 atoms): 81 s on 16 vCPUs (Intel Xeon).", "RPBE single point in our DFT code, with a search for lower electronic states (115 atoms): 86 s on 16 vCPUs (Intel Xeon).", "HSE06-D3(BJ) single point in our DFT code, with a search for lower electronic states (115 atoms): 199 s on 16 vCPUs (AMD EPYC).", "ωB97M-V single point in our DFT code, with a search for lower electronic states (115 atoms): 1,522 s on 16 vCPUs (AMD EPYC).", "rev-vdW-DF2 single points on 3 structures in our DFT code, with a search for lower electronic states (121 atoms): 194 s on 16 vCPUs (Intel Xeon).", "RPBE single points on 3 structures in our DFT code, with a search for lower electronic states (121 atoms): 73 s on 16 vCPUs (AMD EPYC).", "HSE06-D3(BJ) single points on 3 structures in our DFT code, with a search for lower electronic states (121 atoms): 512 s on 16 vCPUs (AMD EPYC).", "ωB97M-V single points on 3 structures in our DFT code, with a search for lower electronic states (121 atoms): 2,164 s on 16 vCPUs (AMD EPYC).", "r²SCAN+rVV10 force constants by finite differences in our DFT code, 4 runs (115 to 121 atoms): 437 to 1,503 s each on 16 vCPUs (AMD EPYC, Intel Xeon).", "r²SCAN+rVV10 force constants by finite differences in our DFT code, 3 runs (2 to 3 atoms): 35 to 64 s each on 8 vCPUs (AMD EPYC, Intel Xeon)."]}